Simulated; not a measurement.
{"formula": "C16H18ClNO", "space_group": "P-1", "property": "orbital make-up of the electronic states", "method": {"name": "r²SCAN+rVV10, with Löwdin's projections of the states", "program": "our DFT code", "known_error": "In our tests on 61 crystals, our DFT code and VASP agreed within 0.05 eV on a centre and 1 point on a share nine times in ten, but another choice of orbitals often changes a share by 10 to 60% of itself, and typically moves a centre by 0.1 eV, or by 0.3 for an early metal's d and 0.7 for a metal's p."}, "notes": ["Our DFT code projects the states on free atoms' orbitals, made orthogonal by Löwdin's method, and our own script averages over energy, so counts and shares are approximate.", "A shell's centre is the mean energy of the middle 80% of its filled states, over all its element's atoms, and its marks are the means around their 10% and 90% points. Its count includes its share of the bonds, so a formally empty shell has one too.", "What a shell has below the lowest energy that is counted, as in the 2s bands of N, O and F, is left out, so its count can be short.", "Energies are from the valence-band top, and states are counted down to −12 eV. A shell may have gaps between its marks, so its centre is a mean and needn't be a level. Weight in a distant band can pull a mark far out, and the centre too.", "The shares of the highest filled and the lowest empty state are means over any states that are degenerate with them. Those within 0.3 eV can differ, since a flatter band nearby can outweigh that state.", "The rest of the states lies in shells that aren't named, such as most elements' outer s, or in no orbital, as between the atoms.", "The remaining notes are on the crystal's structure and ground state.", "In a crystal of molecules, the gap in r²SCAN+rVV10 was typically 35 to 45% narrower than by G₀W₀ in our tests."], "structure": {"cell": {"a": 7.804, "b": 9.264, "c": 9.397, "alpha": 90.12, "beta": 104.21, "gamma": 94.89}, "sites": [["C", "2i", 0.0317, 0.2274, 0.3916], ["C", "2i", 0.0573, 0.1662, 0.1424], ["C", "2i", 0.0689, 0.612, 0.2928], ["C", "2i", 0.0739, 0.6616, 0.4339], ["C", "2i", 0.0759, 0.2728, 0.5419], ["C", "2i", 0.081, 0.3753, 0.8201], ["C", "2i", 0.1374, 0.7369, 0.6688], ["C", "2i", 0.1431, 0.873, 0.8947], ["C", "2i", 0.1437, 0.1583, 0.3075], ["C", "2i", 0.1763, 0.0027, 0.3535], ["C", "2i", 0.2239, 0.2572, 0.6577], ["C", "2i", 0.228, 0.3094, 0.7972], ["C", "2i", 0.2372, 0.7652, 0.8235], ["C", "2i", 0.347, 0.9532, 0.3353], ["C", "2i", 0.3744, 0.6119, 0.5939], ["C", "2i", 0.3874, 0.2968, 0.9222], ["H", "2i", 0.0818, 0.2772, 0.1084], ["H", "2i", 0.0679, 0.9247, 0.2952], ["H", "2i", 0.0824, 0.4156, 0.9288], ["H", "2i", 0.1209, 0.0967, 0.0804], ["H", "2i", 0.1729, 0.9821, 0.8572], ["H", "2i", 0.1968, 0.8744, 1.0138], ["H", "2i", 0.1788, -0.014, 0.4701], ["H", "2i", 0.2443, 0.6635, 0.8838], ["H", "2i", 0.274, 0.2202, 0.3295], ["H", "2i", 0.3343, 0.2015, 0.6401], ["H", "2i", 0.3732, 0.8088, 0.8291], ["H", "2i", 0.3507, 0.2836, 0.0267], ["H", "2i", 0.3621, 0.8364, 0.356], ["H", "2i", 0.36, 0.4973, 0.5634], ["H", "2i", 0.4343, 0.6239, 0.7112], ["H", "2i", 0.4628, 0.6706, 0.5357], ["H", "2i", 0.4813, 0.3933, 0.9333], ["H", "2i", 0.4584, 0.2043, 0.9045], ["O", "2i", 0.4659, 0.0295, 0.3039], ["N", "2i", 0.2028, 0.6696, 0.5642], ["Cl", "2i", 0.2513, 0.5419, 0.2494]], "relaxed_in": "r²SCAN+rVV10", "starting_structure": "a measured one from the Crystallography Open Database"}, "values": {"filled_shells": {"C 2p": {"electrons_per_atom": 2.8, "centre_eV": -5.36, "lower_mark_eV": -9.2, "upper_mark_eV": -1.9}, "H 1s": {"electrons_per_atom": 0.7, "centre_eV": -5.65, "lower_mark_eV": -9.7, "upper_mark_eV": -2.8}, "O 2p": {"electrons_per_atom": 4.6, "centre_eV": -4.48, "lower_mark_eV": -7.7, "upper_mark_eV": -1.4}, "N 2p": {"electrons_per_atom": 3.1, "centre_eV": -5.77, "lower_mark_eV": -9.7, "upper_mark_eV": -0.6}, "Cl 3p": {"electrons_per_atom": 5.1, "centre_eV": -4.08, "lower_mark_eV": -7.2, "upper_mark_eV": -2.3}}, "shares_within_0.3_eV_of_the_valence_band_top_percent": {"C 2p": 74, "N 2p": 15, "H 1s": 6, "Cl 3p": 3, "O 2p": 2, "the rest": 1}, "shares_within_0.3_eV_of_the_conduction_band_bottom_percent": {"C 2p": 59, "O 2p": 28, "H 1s": 7, "the rest": 6}, "shares_of_the_highest_filled_state_percent": {"C 2p": 69, "N 2p": 17, "H 1s": 6, "Cl 3p": 5, "O 2p": 2, "the rest": 1}, "shares_of_the_lowest_empty_state_percent": {"C 2p": 61, "O 2p": 25, "H 1s": 7, "N 2p": 1, "the rest": 7}}, "ground_state": {"method": "r²SCAN+rVV10", "program": "our DFT code", "energy_above_hull_meV_per_atom": 181, "magnetic_order": "none"}, "notes_on_the_results": {"notes": ["The remaining notes are on the crystal's structure and ground state.", "Its volume ends 8% smaller than in the measured structure from which it began. The calculation leaves out thermal and zero-point expansion."]}, "run_times": {"this_property": ["Our DFT code, r²SCAN+rVV10 single point with density of states (74 atoms, 36 k-points, 288-point k-mesh for the density of states): 1.9 min on 16 vCPUs (AMD EPYC)."]}}